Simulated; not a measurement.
{"formula": "Cs2PtC2", "space_group": "P-3m1", "property": "point defect", "of": {"defect": "P on C's site"}, "method": {"name": "r²SCAN supercell at one k-point, searched from several starting structures in PBEsol, corrected for its size, and set against HSE06's band edges", "program": "VASP 6.6.1, with our DFT code for the band edges and the permittivity, and pydefect 0.10.1 for the correction"}, "notes": ["Charges from +1 to −3 were calculated, in a supercell of 50 atoms whose images lie 11.4 Å apart. There, at one mean-value k-point, away from Γ, VASP relaxed 14 defect structures with PBEsol, and then, with r²SCAN, the best at each charge that the defect held. A relaxation stops, often at its first step in the second functional, once it is predicted to gain under 4 meV more in the first or 8 meV in the second, and that gain is counted. One that runs out of steps may have up to 50 meV left. The size correction (after Kumagai and Oba) uses a static permittivity of 7 to 27 by axis.", "Only the nearest neighbours are listed, so longer bonds may be left out.", "The remaining notes are on the crystal's structure and ground state.", "In an intermetallic compound, boride, carbide or silicide of a transition metal, the gap in r²SCAN can be too wide as well as too narrow.", "With spin–orbit coupling a gap in r²SCAN is usually too narrow, so it needn't be nearer the real one than the gap without."], "caution": "Some of these results are doubtful; see the notes after them.", "structure": {"cell": {"a": 5.69, "c": 5.216}, "sites": [["Cs", "2d", "1/3", "2/3", 0.2757], ["Pt", "1a", 0, 0, 0], ["C", "2c", 0, 0, 0.3786]], "relaxed_in": "r²SCAN", "starting_structure": "a measured one from the Crystallography Open Database"}, "values": {"host_band_gap_eV": 1.93, "stable_charges": [1, 0, -1], "transition_levels": [{"charges": "+1/0", "above_valence_band_eV": 1.09, "below_conduction_band_eV": 0.84}, {"charges": "0/-1", "above_valence_band_eV": 1.75, "below_conduction_band_eV": 0.18}], "formation_energy_with_fermi_level_at_valence_band_top_eV": {"+1": 1.18, "0": 2.27, "-1": 4.02}, "formation_energy_with_fermi_level_in_mid_gap_eV": 2.15, "growth_for_these_energies": {"favours_the_defect": "most", "chemical_potentials_from_elements_at_0_K_eV": {"P": -1.68, "C": -0.07}, "in_equilibrium_with": ["solid CsC₈ (structure by analogy)", "solid Cs₂PtP from Alexandria", "solid Cs₄Pt₈P₃ from our own calculations"]}, "unpaired_electrons": {"+1": 0, "0": 1, "-1": 0}, "capture_of_a_carrier": {"charge_before": 0, "captures": "hole", "zero_phonon_line_eV": 1.09, "relaxation_energy_eV": 0.37, "mean_phonon_energy_meV": 34, "huang_rhys_factor": null, "classical_barrier_to_nonradiative_capture_eV": 0.34, "emission_peak_if_radiative_eV": 0.71, "emission_width_at_300_K_eV": 0.35}}, "ground_state": {"method": "r²SCAN", "program": "our DFT code", "energy_above_hull_meV_per_atom": 0, "magnetic_order": "none"}, "notes_on_the_results": {"notes": ["Aligned by the mean electrostatic potential, HSE06's valence-band top lies 0.42 eV below r²SCAN's, and its conduction-band bottom 0.17 eV above r²SCAN's, whose gap is 1.34 eV with the supercell's settings. These values leave out spin–orbit coupling, which narrows the ground state's gap by 0.41 eV. Unless it is said below, a deep level stays put while those edges move, so its depth changes by that edge's shift.", "At a charge of +1, it has 1 C at 1.59 Å, where C had 1 C at 1.27 Å. At a charge of 0, with one unpaired electron and 54% of the atoms' spin on one C and one Pt, it has 1 C at 1.64 Å, where C had 1 C at 1.27 Å, and lies 0.5 Å off the site. At a charge of −1, it has 1 C at 1.66 Å, where C had 1 C at 1.27 Å, and lies 0.5 Å off the site.", "At a charge of 0 the defect can capture a hole from the valence-band top, which frees 1.09 eV. The atoms then move, by 7.5 amu^½ Å in mass-weighted distance, and give 0.37 eV to phonons, so the emission peaks at 0.71 eV. Of that relaxation, 0.12 eV is the correction for the cell's size, mostly for the ions' polarisation beyond it. The motion and its forces are only those within the cell. By the forces that set off that motion, the phonons' mean energy is 34 meV, and so the Huang–Rhys factor is 11. That makes the band 0.26 eV wide at half its height in the cold, and 0.35 eV at 300 K. The two states' parabolas cross 0.34 eV up, which is the classical barrier to capture without light. Any error in HSE06's gap passes into these energies. Stiff modes rule the phonons' mean energy, and far softer ones the atoms' motion, so that Huang–Rhys factor can't be trusted. In our tests in GaN, this method's emission peaks were 0.15 to 0.9 eV too low.", "These numbers aren't settled, and are only for information. With the Fermi level at the valence-band top, the formation energy came out at 6.38 eV at a charge of −2.", "The supercell's shape and volume were held, and the strain around this P reaches its images, so the formation energies may be too high or too low."], "on_the_method": {"known_error": "Twenty donors' levels were 0.15 eV from measured ones on average, but the seven deeper than 0.1 eV were 0.4 off and the worst 1.4; formation energies were 0.5 eV off for Schottky and Frenkel pairs, nearly all in halides, and a like calculation of neutral oxygen vacancies was 0.8 eV off."}}, "run_times": {"this_property": ["Our DFT code, r²SCAN single point, 2 runs (5 atoms): 7 s (80 k-points) and 7 s (336 k-points) on 4 vCPUs (AMD EPYC).", "Our DFT code, HSE06 single point with band energies (5 atoms, 5×5×5 k-mesh, bands at 8 k-points): 74 s on 16 vCPUs (Intel Xeon).", "Our DFT code, r²SCAN single point with band energies (5 atoms, 150 k-points, bands at 4 k-points): 7 s on 4 vCPUs (Intel Xeon).", "Our DFT code, r²SCAN DFPT Γ-point phonons, permittivity and Born charges with their ground state (5 atoms, 180 k-points, 9×9×9 k-mesh for the density and further k-points of its own for the field's response): 30 s on 16 vCPUs (AMD EPYC).", "Our DFT code, r²SCAN DFPT Γ-point phonons with their ground state (5 atoms, 750 k-points): 24 s on 16 vCPUs (AMD EPYC).", "pydefect, finite-size charge corrections, 18 runs: 2 to 4 s each on 4 vCPUs, summing to 42 s.", "Its runs, timed or not, include those on the perfect crystal, and any on an element, but not those behind its hull of competing phases."]}}